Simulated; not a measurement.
{"material": "amorphous SiO₂/largely crystalline HfO₂ with an oxide layer of Be, at 10.9×10¹⁴ cations/cm²", "family": "thinner and thicker dipole layers between amorphous silica and largely crystalline hafnia", "design": {"dopant": "Be", "codopant": null, "share": 50, "cations": 12}, "added_cations_1e14_per_cm2": {"Be": 10.88}, "method": "Learned potentials made this structure. NEP89 quenched the two films, and PET-MAD relaxed them, and then, with every mass set to 25 u, melted the middle of the stack at 5000 K, held it at 3200 K for 4.5 ps, cooled it to 1400 K in 9 ps and then to 100 K, and relaxed it. r²SCAN at 500 eV (PAW, Γ point, dipole correction) then relaxed it for up to 12 steps, towards 0.12 eV/Å. Atoms tagged 0 stayed where the potentials put them, and those tagged 2 moved as one body. The undoped stacks' and crystalline oxides' values were calculated beforehand in the DFT code, with the same PAW files. A threshold shift is the vacuum step of a blank, which is the same stack with a layer of HfO₂, less this stack's. The blank's layer has as many cations as this one. What HSE06 adds to the blank is taken from a blank with eight. No cell was tested for whether bonds still join the silica to the hafnia.", "check_against_measurements": "At this dose the method failed its check. With La, Al and Y, mean shifts from the blank were 0.37 V off, where predicting no shift gives 0.29, though the three came out in the measured order. From the stack with no layer, which wasn't the check's zero, they were 0.20 V off. The measured values were interpolated or scaled from other doses, and the other elements and quantities are unchecked at this one. No measured shift was compared for Be.", "limits": "There is no silicon channel, gate metal or fixed charge, and the layer was put at the interface by hand. The potentials have no explicit long-range electrostatics. PET-MAD's energies favour large dipoles more than r²SCAN's do, so it probably exaggerates differences between layers. The slab's free faces can set its gap. The melt's height is fixed by an assumed volume for each oxide, which the added thickness mostly repeats.", "note": "This is one small glass. Its step scatters from glass to glass by 0.6 to 1.2 V, depending on the layer, so only the mean of many is a prediction. A state's shares are as the DFT code divides it among the atoms, and another division would give other shares.", "zero_of_the_shifts": "The blank only adds HfO₂ to HfO₂, which should shift nothing, yet its vacuum step lies 0.41 ± 0.05 V from that of the stack with no layer, for an unknown cause. So the zero of these shifts is unsure by about that much, and those from the blank were mostly more negative than the measured ones. This layer's mean shift is negative from the blank and positive from the stack with no layer, so the calculation doesn't show which way it moves a threshold.", "threshold_shift_of_all_cells_V": {"mean": -0.054, "standard_error": 0.084, "cells": 128, "mean_from_the_stack_with_no_layer": 0.356}, "r2SCAN": {"vacuum_step_hafnia_less_silica_eV": -2.515, "slab_gap_eV": 3.857, "highest_filled_state_shares": {"O": 0.95, "Si": 0.02, "Hf": 0.01, "Be": 0.02}, "lowest_empty_state_shares": {"O": 0.39, "Si": 0.0, "Hf": 0.61, "Be": 0.0}, "threshold_shift_V": 1.279, "largest_force_left_eV_per_angstrom": 0.115, "dopants": {"Be": {"effective_coordination_number": 3.24, "oxygen_bond_angstrom": 1.583, "share_of_its_oxygens_on_Si": 0.34, "share_of_its_oxygens_on_Hf": 0.69}}, "Si_O_Si_bridges": 41, "oxygens_on_one_Si": 14, "O_O_bonds": 0}, "structure_from_the_learned_potentials": {"cell_angstrom": [10.5, 10.5, 28.0], "elements": "O Si O O Si Si O O O O O Si O Si O Si O O Si O O O O Si Si O Si O Si O Si O O O Si Si O O Si O O O Si O Si O Si Si Si O O O Si Si O O O Si O O O O O O O Si O O O O O O O O O Hf Hf O O O O O O O O Hf O O O O O O O Hf O O O O O O Hf Hf O O O O Hf O Hf Hf O O O Hf Hf O O O O Hf O O O Hf O Hf O O O Hf Hf Hf O Hf O Hf O Hf Hf Hf Hf O O Hf Be Be O Be Be Be Be O O O Be Be O Be Be O Be O O O Be O O O", "tags": "100000110010011000101101101111001010101110010001001100001110001000001010212211122222122112221212211112211111122111121221112122222222221111221111111111111111111111111111", "positions_angstrom": [[8.385, 9.496, 9.59], [5.124, 1.172, 6.194], [5.323, 3.706, 8.532], [8.865, 1.651, 5.897], [7.66, 2.62, 6.416], [10.136, 1.412, 6.867], [5.689, 1.62, 19.087], [3.652, 0.457, 10.447], [8.237, 4.099, 6.163], [4.528, 6.225, 8.538], [0.102, 8.112, 12.335], [8.641, 9.618, 8.024], [7.549, 8.554, 5.172], [2.355, 3.931, 11.007], [2.051, 4.812, 12.317], [0.167, 6.698, 8.558], [8.772, 8.165, 7.322], [3.753, 8.69, 8.999], [2.883, 9.982, 9.444], [9.89, 0.076, 7.745], [8.941, 3.813, 10.097], [7.269, 1.783, 14.277], [0.75, 8.021, 7.762], [9.532, 7.158, 11.484], [1.653, 8.645, 11.878], [2.434, 0.303, 8.057], [7.252, 8.834, 10.559], [8.08, 7.828, 11.514], [2.32, 6.133, 13.232], [3.346, 4.601, 9.951], [5.025, 7.752, 8.582], [9.002, 6.321, 5.353], [5.878, 1.832, 10.271], [10.246, 2.674, 7.895], [10.2, 1.712, 12.201], [6.013, 2.256, 8.729], [9.607, 3.187, 12.55], [3.163, 4.462, 7.134], [10.197, 2.871, 9.584], [2.551, 7.312, 12.092], [6.564, 9.912, 11.48], [3.552, 1.296, 5.813], [1.809, 5.321, 6.832], [3.264, 2.696, 11.537], [9.44, 5.14, 6.382], [1.423, 5.681, 8.385], [2.34, 0.419, 6.448], [8.675, 4.179, 11.695], [8.935, 7.883, 5.713], [7.305, 10.165, 7.299], [1.691, 9.304, 10.396], [7.13, 3.969, 12.191], [4.047, 4.688, 8.526], [1.264, 8.144, 6.212], [5.156, 1.198, 7.832], [0.493, 4.634, 6.112], [6.21, 7.968, 9.663], [7.083, 1.648, 18.177], [10.154, 1.538, 10.54], [9.471, 5.82, 7.859], [0.996, 1.225, 6.042], [10.416, 8.448, 5.309], [9.274, 5.661, 12.004], [2.024, 6.709, 5.966], [6.22, 2.295, 5.704], [6.49, 9.203, 6.251], [7.465, 2.416, 8.02], [5.609, 8.139, 7.106], [10.236, 7.088, 10.03], [2.268, 9.375, 5.925], [1.055, 3.579, 10.122], [5.518, 10.246, 5.516], [4.446, 4.996, 22.778], [8.23, 8.441, 18.346], [6.93, 10.245, 21.01], [8.405, 3.245, 22.397], [1.528, 8.176, 17.16], [5.431, 8.576, 19.165], [8.448, 1.709, 19.08], [1.68, 3.242, 21.012], [4.448, 8.494, 22.775], [6.927, 3.246, 21.015], [9.652, 3.254, 20.81], [4.448, 1.495, 22.775], [0.566, 8.932, 15.245], [5.815, 4.996, 21.305], [4.405, 10.247, 20.818], [7.35, 0.122, 17.649], [4.057, 2.837, 14.394], [1.68, 6.742, 21.014], [2.006, 1.49, 22.825], [9.7, 1.497, 22.764], [8.072, 5.593, 18.017], [0.566, 4.992, 21.297], [9.31, 0.607, 12.9], [7.26, 8.496, 22.826], [2.005, 4.99, 22.827], [0.351, 1.295, 19.24], [2.257, 10.145, 17.382], [7.065, 2.914, 17.23], [1.344, 1.566, 17.474], [0.57, 8.491, 21.294], [4.401, 6.747, 20.819], [2.878, 4.815, 18.85], [3.008, 8.48, 15.541], [4.658, 3.865, 16.826], [6.442, 8.675, 17.309], [0.038, 3.205, 17.807], [9.428, 6.763, 18.709], [0.57, 1.491, 21.294], [7.26, 1.494, 22.825], [5.475, 6.768, 17.266], [8.582, 9.995, 15.038], [9.273, 10.248, 18.667], [6.074, 3.022, 13.606], [2.006, 8.493, 22.825], [10.234, 0.284, 16.945], [6.929, 6.745, 21.015], [1.682, 10.243, 21.009], [1.261, 4.859, 17.551], [5.134, 1.447, 12.524], [0.166, 6.607, 17.09], [9.698, 4.997, 22.771], [6.542, 4.858, 17.024], [9.7, 8.494, 22.766], [8.406, 6.743, 22.398], [4.4, 3.25, 20.82], [9.653, 6.746, 20.81], [7.258, 4.995, 22.828], [3.151, 3.241, 22.404], [8.406, 10.244, 22.395], [5.817, 1.494, 21.303], [9.656, 10.246, 20.81], [3.152, 10.241, 22.401], [0.219, 8.609, 18.92], [4.192, 3.279, 18.711], [3.06, 1.58, 18.687], [4.118, 6.559, 18.69], [3.152, 6.741, 22.404], [5.818, 8.496, 21.303], [3.841, 10.053, 18.78], [5.494, 4.91, 19.15], [0.319, 5.281, 19.247], [3.046, 1.348, 13.256], [4.312, 1.763, 10.868], [2.032, 9.467, 14.568], [2.778, 0.415, 15.058], [3.459, 9.951, 16.102], [9.976, 9.988, 15.619], [7.63, 6.547, 14.897], [3.62, 3.385, 15.765], [4.788, 9.94, 17.0], [1.083, 6.49, 14.211], [2.228, 3.215, 16.531], [3.284, 6.907, 15.463], [6.068, 0.772, 11.451], [6.973, 5.154, 15.12], [10.476, 7.538, 14.263], [9.745, 2.661, 19.126], [8.943, 7.302, 14.429], [8.321, 0.676, 14.037], [6.941, 7.936, 15.516], [3.564, 6.014, 14.271], [2.177, 9.709, 13.004], [8.161, 8.573, 14.814], [2.908, 8.227, 18.782], [2.721, 6.434, 16.923], [1.2, 1.757, 12.842]]}, "structure_after_r2SCAN": {"cell_angstrom": [10.5, 10.5, 28.0], "elements": "O Si O O Si Si O O O O O Si O Si O Si O O Si O O O O Si Si O Si O Si O Si O O O Si Si O O Si O O O Si O Si O Si Si Si O O O Si Si O O O Si O O O O O O O Si O O O O O O O O O Hf Hf O O O O O O O O Hf O O O O O O O Hf O O O O O O Hf Hf O O O O Hf O Hf Hf O O O Hf Hf O O O O Hf O O O Hf O Hf O O O Hf Hf Hf O Hf O Hf O Hf Hf Hf Hf O O Hf Be Be O Be Be Be Be O O O Be Be O Be Be O Be O O O Be O O O", "tags": "100000110010011000101101101111001010101110010001001100001110001000001010212211122222122112221212211112211111122111121221112122222222221111221111111111111111111111111111", "positions_angstrom": [[8.417, 9.437, 9.594], [5.124, 1.172, 6.194], [5.323, 3.706, 8.532], [8.865, 1.651, 5.897], [7.66, 2.62, 6.416], [10.136, 1.412, 6.867], [5.631, 1.373, 18.742], [3.532, 0.356, 10.56], [8.237, 4.099, 6.163], [4.528, 6.225, 8.538], [0.055, 7.962, 12.307], [8.641, 9.618, 8.024], [7.549, 8.554, 5.172], [2.369, 3.809, 10.926], [1.954, 4.643, 12.23], [0.167, 6.698, 8.558], [8.772, 8.165, 7.322], [3.753, 8.69, 8.999], [2.826, 9.939, 9.43], [9.89, 0.076, 7.745], [8.951, 3.736, 10.036], [7.252, 1.595, 14.05], [0.75, 8.021, 7.762], [9.48, 7.003, 11.457], [1.578, 8.493, 11.732], [2.434, 0.303, 8.057], [7.29, 8.772, 10.556], [8.031, 7.667, 11.472], [2.31, 5.989, 13.045], [3.321, 4.606, 9.933], [5.025, 7.752, 8.582], [9.002, 6.321, 5.353], [5.907, 1.704, 10.222], [10.246, 2.674, 7.895], [10.183, 1.574, 12.103], [6.013, 2.256, 8.729], [9.532, 3.015, 12.495], [3.163, 4.462, 7.134], [10.192, 2.786, 9.546], [2.457, 7.147, 11.87], [6.726, 9.863, 11.555], [3.552, 1.296, 5.813], [1.809, 5.321, 6.832], [3.35, 2.64, 11.442], [9.44, 5.14, 6.382], [1.423, 5.681, 8.385], [2.34, 0.419, 6.448], [8.639, 4.031, 11.619], [8.935, 7.883, 5.713], [7.305, 10.165, 7.299], [1.589, 9.212, 10.284], [7.078, 3.819, 12.035], [4.047, 4.688, 8.526], [1.264, 8.144, 6.212], [5.156, 1.198, 7.832], [0.493, 4.634, 6.112], [6.186, 7.99, 9.676], [7.016, 1.409, 17.823], [10.067, 1.426, 10.455], [9.471, 5.82, 7.859], [0.996, 1.225, 6.042], [10.416, 8.448, 5.309], [9.256, 5.498, 11.947], [2.024, 6.709, 5.966], [6.22, 2.295, 5.704], [6.49, 9.203, 6.251], [7.465, 2.416, 8.02], [5.609, 8.139, 7.106], [10.222, 7.034, 10.032], [2.268, 9.375, 5.925], [1.092, 3.403, 10.05], [5.518, 10.246, 5.516], [4.383, 4.738, 22.411], [8.185, 8.197, 17.916], [6.868, 9.986, 20.644], [8.343, 2.987, 22.031], [1.457, 7.927, 16.862], [5.396, 8.337, 18.798], [8.389, 1.476, 18.711], [1.618, 2.983, 20.645], [4.385, 8.235, 22.408], [6.865, 2.988, 20.648], [9.59, 2.995, 20.443], [4.386, 1.236, 22.408], [0.463, 8.73, 14.996], [5.753, 4.738, 20.938], [4.343, 9.989, 20.451], [7.274, -0.118, 17.309], [4.036, 2.639, 14.16], [1.618, 6.483, 20.647], [1.943, 1.231, 22.458], [9.638, 1.239, 22.397], [8.009, 5.349, 17.681], [0.504, 4.734, 20.93], [9.421, 0.416, 12.873], [7.197, 8.238, 22.459], [1.942, 4.731, 22.46], [0.302, 1.037, 18.861], [2.158, 9.875, 17.143], [6.957, 2.676, 16.879], [1.311, 1.321, 17.02], [0.507, 8.233, 20.928], [4.339, 6.489, 20.453], [2.804, 4.562, 18.519], [2.924, 8.32, 15.268], [4.58, 3.691, 16.513], [6.375, 8.444, 16.928], [0.005, 2.944, 17.445], [9.365, 6.525, 18.352], [0.508, 1.233, 20.927], [7.198, 1.236, 22.458], [5.408, 6.526, 16.928], [8.406, 9.685, 14.778], [9.216, 10.024, 18.295], [6.079, 2.929, 13.523], [1.943, 8.235, 22.459], [10.134, 0.099, 16.567], [6.867, 6.486, 20.649], [1.62, 9.984, 20.642], [1.187, 4.613, 17.2], [5.121, 1.29, 12.403], [0.1, 6.361, 16.761], [9.636, 4.739, 22.404], [6.465, 4.634, 16.717], [9.638, 8.235, 22.399], [8.344, 6.485, 22.032], [4.338, 2.992, 20.453], [9.59, 6.488, 20.443], [7.196, 4.736, 22.461], [3.088, 2.982, 22.037], [8.344, 9.985, 22.029], [5.755, 1.236, 20.937], [9.594, 9.987, 20.443], [3.09, 9.983, 22.034], [0.15, 8.36, 18.591], [4.11, 3.032, 18.364], [3.003, 1.349, 18.284], [4.042, 6.302, 18.336], [3.09, 6.483, 22.037], [5.756, 8.237, 20.936], [3.778, 9.806, 18.443], [5.443, 4.66, 18.8], [0.24, 5.016, 18.892], [3.03, 1.139, 13.008], [4.376, 1.627, 10.872], [1.895, 9.326, 14.38], [2.566, 0.31, 14.918], [3.348, 9.767, 15.841], [9.839, 9.768, 15.282], [7.559, 6.242, 14.565], [3.547, 3.207, 15.463], [4.711, 9.72, 16.657], [1.125, 6.348, 14.084], [2.162, 3.025, 16.169], [3.255, 6.756, 15.186], [6.143, 0.684, 11.428], [6.886, 4.821, 14.769], [10.453, 7.347, 14.046], [9.727, 2.37, 18.74], [8.91, 7.009, 14.197], [8.232, 0.432, 13.82], [6.83, 7.591, 15.152], [3.619, 5.904, 13.994], [2.132, 9.546, 12.848], [8.06, 8.255, 14.499], [2.857, 7.967, 18.478], [2.673, 6.211, 16.609], [1.218, 1.656, 12.621]]}, "run_times": ["melt and quench of 2 cells with the learned potential PET-MAD, 64 runs (168 atoms): 2,757 to 4,748 s each on 4 vCPUs (AMD EPYC, Intel Xeon).", "r²SCAN relaxation, 128 runs (168 atoms): 110 to 756 s each on 16 vCPUs (AMD EPYC, Intel Xeon).", "HSE06 single point, 4 runs (168 atoms): 396 to 638 s each on 16 vCPUs (AMD EPYC, Intel Xeon)."]}